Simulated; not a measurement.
{"formula": "TlPbI2Cl", "space_group": "Cmcm", "property": "spin–orbit splittings at the band edges", "method": {"name": "r²SCAN with spin–orbit coupling", "program": "dft", "known_error": "In our tests on 11 semiconductors with no atom heavier than tellurium, r²SCAN's split-off energies were typically 5% under the measured ones (in Carrier and Wei, arXiv:cond-mat/0403409), while its gaps are usually too narrow, and its spin splittings have had only one test against measurement (Sakano et al., arXiv:1205.3005)."}, "notes": ["The bands, and so the gap, were made self-consistent with spin–orbit coupling, with no atom moved.", "The crystal has an inversion, which with time reversal keeps every level twofold, so no band's spins are split.", "Coordinates of k are in the reciprocal axes of the conventional cell.", "The remaining notes are on the crystal's structure and ground state.", "Without spin–orbit coupling, the gap in r²SCAN+rVV10 of a halide of Tl or Pb is typically about 10% too narrow.", "With spin–orbit coupling a gap in r²SCAN+rVV10 is usually too narrow, so it needn't be nearer the real one than the gap without."], "structure": {"cell": {"a": 4.591, "b": 14.949, "c": 10.789}, "sites": [["Tl", "4c", 0, 0.2779, 0.25], ["Pb", "4a", 0, 0, 0], ["I", "8f", 0, 0.3561, 0.5609], ["Cl", "4c", 0, 0.9268, 0.25]], "relaxed_in": "r²SCAN+rVV10", "starting_structure": "a calculated one from the Alexandria database"}, "values": {"r²SCAN_gap_without_the_coupling_eV": 2.74, "r²SCAN_gap_with_the_coupling_eV": 1.92, "valence_top_at": "zone-boundary point k = (0, 1, 0)", "conduction_bottom_at": "zone-boundary point k = (0, 1, 0)", "valence_spin_splitting_meV": 0, "valence_spin_splitting_coefficient_α_eV_Å": 0, "conduction_spin_splitting_meV": 0, "conduction_spin_splitting_coefficient_α_eV_Å": 0}, "ground_state": {"method": "r²SCAN+rVV10", "program": "dft", "energy_above_hull_meV_per_atom": 16, "magnetic_order": "none"}, "notes_on_the_results": {"notes": ["Without the coupling, neither edge is a threefold level that lies clear of the other bands, so no split-off energy is given."]}, "run_times": {"this_property": ["r²SCAN single point, 2 runs (10 atoms): 14 s (45 k-points) and 22 s (120 k-points) on 4 vCPUs (Intel Xeon).", "r²SCAN single point with band energies, 2 runs (10 atoms, 45 k-points): 14 s (bands at 9 k-points) and 20 s (bands at 50 k-points) on 4 vCPUs (Intel Xeon).", "r²SCAN+SOC single point with band energies (10 atoms, 45 k-points, with a search for the band edges over many further k-points): 15 s on 16 vCPUs (Intel Xeon).", "Together these used 8.7 vCPU-minutes."]}}